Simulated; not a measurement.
{"formula": "CsCdAuS2", "space_group": "Cmme", "property": "band gap", "method": {"name": "HSE06, without phonons or spin–orbit coupling, but for the values that name the coupling", "program": "dft", "known_error": "In our tests on 150 semiconductors to which it gave 1 to 4 eV, HSE06 missed the measured gap by 0.3 eV on average, and was up to about 1 eV too narrow in ionic ones."}, "notes": ["HSE06's band edges were sought on its k-mesh, at points where the ground state's bands lie at or near their edges, and where its own levels pointed to a narrower gap. So a place that symmetry doesn't fix is usually taken from those bands, and is only rough.", "The change that spin–orbit coupling makes to the gap is from HSE06 made self-consistent with it.", "In our tests on 16 gaps under 4 eV, HSE06 with the coupling was 0.2 eV narrower than measured on average, and it can be 1 eV narrower in an ionic crystal.", "Coordinates of k are in the reciprocal axes of the conventional cell."], "values": {"band_gap_eV": 3.08, "gap_type": "indirect", "valence_top_at": "zone-boundary point k = (0, 0, 0.5)", "conduction_bottom_at": "near k = (0, 0, 0.11)", "least_direct_gap_eV": 3.31, "least_direct_gap_at": "near k = (0, 0, 0.13)", "band_gap_with_spin_orbit_eV": 2.94, "least_direct_gap_with_spin_orbit_eV": 3.1}, "measured": ["Measured on CsCdAuS2 (phase not stated): band gap 3.0 eV.", "Measured on Cs2Au2Cd2S4 (orthorhombic): band gap 3.06 eV."], "structure": {"cell": {"a": 6.532, "b": 13.949, "c": 6.056}, "sites": [["Cs", "4g", 0, 0.25, 0.2713], ["Cd", "4a", 0.25, 0, 0], ["Au", "4d", 0, 0, 0.5], ["S", "8m", 0, 0.1103, 0.7869]], "relaxed_in": "r²SCAN+rVV10", "starting_structure": "a measured one from the Crystallography Open Database"}, "ground_state": {"method": "r²SCAN+rVV10", "program": "dft", "energy_above_hull_meV_per_atom": 0, "band_gap_eV": 2.53, "band_gap_with_spin_orbit_eV": 2.39, "magnetic_order": "none"}, "run_times": {"this_property": ["HSE06 single point with band energies, 2 runs (10 atoms): 17 s (3×3×3 k-mesh, bands at 4 k-points) and 29 s (36 k-points, bands at 5 k-points) on 16 vCPUs.", "HSE06+SOC single point with band energies (10 atoms, 3×3×3 k-mesh, bands at 4 k-points): 2.6 min on 16 vCPUs (AMD EPYC).", "Together these used 54 vCPU-minutes."]}}